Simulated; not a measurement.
{"formula": "MgCO3", "space_group": "R-3c", "property": "relaxed structure and ground state", "method": {"name": "revPBE+D3", "program": "dft", "in_general": "The crystal is relaxed with density functional theory in a plane-wave PAW code, using revPBE+D3, with spin. That is revPBE, a GGA functional, with the D3(BJ) correction for dispersion forces. DFT starts from a learned potential's guess (PET-MAD or PET-OMat) where that lies near the starting structure, and from the starting structure too where the guess goes far. A few collinear magnetic orders are tried wherever a moment survives, and the relaxation keeps the starting symmetry unless such an order lowers it. All this is at 0 K, for perfectly ordered crystals, without zero-point energy, spin–orbit coupling or a Hubbard U."}, "structure": {"cell": {"a": 4.673, "c": 15.041}, "sites": [["Mg", "6b", 0, 0, 0], ["C", "6a", 0, 0, 0.25], ["O", "18e", 0.2769, 0, 0.25]], "relaxed_in": "revPBE+D3", "starting_structure": "a measured one from the Crystallography Open Database", "before_relaxation": {"space_group": "R-3c", "cell": {"a": 4.635, "c": 15.019}, "sites": [["Mg", "6b", 0, 0, 0], ["C", "6a", 0, 0, 0.25], ["O", "18e", 0.2778, 0, 0.25]]}}, "values": {"volume_Å3_per_atom": 9.48, "density_g_per_cm3": 2.95, "formation_energy_eV_per_atom": -2.012, "band_gap_eV": 5.13, "least_direct_gap_eV": 5.74, "magnetic_order": "none"}, "measured": ["Measured at 297 K: a = 4.635 Å and c = 15.019 Å (Markgraf and Reeder, American Mineralogist 70, 590, 1985; COD 9000971). The relaxed volume is 1.8% larger. In the measured cell, the relaxed fractional coordinates put every atom within 0.01 Å of its measured place."], "notes_on_the_results": {"notes": ["Relaxed MgCO₃: space group R-3c, 10 atoms in the primitive cell, 9.48 Å³ per atom, 2.95 g/cm³", "Neighbours: Mg has 6 O at 2.12 Å [MgO₆ octahedron]. C has 3 O at 1.29 Å. O has 1 C at 1.29 Å and 2 Mg at 2.12 Å. The shortest Mg–Mg distance is 3.68 Å.", "Formation energy: −2.012 eV per atom, from hcp Mg (space group P6_3/mmc), graphite (space group P6_3/mmc) and O₂ molecules.", "Magnetism: no moments survive from a start with parallel spins.", "Band gap (revPBE+D3): 5.13 eV, indirect, from a point near k = (0.31, 0.31, 0) to a point near k = (0, 0, 1.03). The least direct gap is 5.74 eV, at a point near k = (0.02, 0.02, 0.67). Here k is in the reciprocal axes of the conventional cell."]}, "run_times": {"this_calculation": ["revPBE+D3 single point, 2 runs (10 atoms): 5 s (100 k-points, spin-polarised) and 6 s (448 k-points) on 4 vCPUs (Intel Xeon).", "revPBE+D3 relaxation (10 atoms, 100 k-points, 5 steps): 8 s on 4 vCPUs (Intel Xeon).", "revPBE+D3 single point with band energies, 3 runs (10 atoms, 108 k-points): from 2 s (bands at 11 k-points) to 14 s (bands at 92 k-points) on 4 vCPUs (Intel Xeon), summing to 21 s.", "s-dftd3, D3 dispersion energies at several volumes (10 atoms): 1 s on 4 vCPUs (AMD EPYC).", "Together these used 2.7 vCPU-minutes."]}}